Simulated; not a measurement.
{"formula": "CaYCuTeSe2", "space_group": "Cmcm", "property": "refractive index and optical absorption", "method": {"name": "r²SCAN+rVV10 by independent particles, moved to HSE06's gap, without excitons, local fields, phonons or spin–orbit coupling", "program": "dft", "known_error": "In our tests on 54 crystals with direct gaps over 1.2 eV, it missed the refractive index measured below the gap by 3% on average, while Abbe numbers were about a quarter too high, and absorption near the edge was often only half the measured."}, "notes": ["If p, d or f levels of Te form a band edge, spin–orbit coupling mixes them, which can brighten a weak or forbidden transition, though not one that parity forbids, and can shrink the spread between polarisations.", "The onsets share the error of HSE06's gap. In our tests on 80 compounds of Cu or Ag, HSE06 missed the measured gap by 0.35 eV on average, and was usually too narrow.", "Coordinates of k are in the reciprocal axes of the conventional cell.", "The remaining notes are on the crystal's structure and ground state.", "r²SCAN+rVV10 puts Cu's and Ag's filled d levels too high, so such a compound's gap is typically 0.6 to 1.1 eV too narrow, and can close."], "caution": "Some of these results are doubtful; see the notes after them.", "values": {"refractive_index_at_long_wavelengths": 2.69, "electronic_permittivity": 7.25, "refractive_index_at_589_nm": 2.97, "refractive_index_at_589_nm_by_polarisation": {"along a": 2.95, "along b": 2.94, "along c": 3.03}, "birefringence_at_long_wavelengths": 0.07, "birefringence_at_589_nm": 0.083, "abbe_number": null, "onset_of_direct_absorption_at_1_per_μm_eV": 2.32, "onset_above_band_gap_eV": 0.86, "onset_of_direct_absorption_at_10_per_μm_eV": 3.04, "direct_absorption_at_589_nm_per_μm": 0.63, "efficiency_of_an_ideal_solar_cell_0.5_μm_thick_by_direct_absorption_percent": 14.5}, "structure": {"cell": {"a": 4.034, "b": 13.549, "c": 11.07}, "sites": [["Ca", "4c", 0, 0.2187, 0.25], ["Y", "4a", 0, 0, 0], ["Cu", "4c", 0, 0.5242, 0.25], ["Te", "4c", 0, 0.9013, 0.25], ["Se", "8f", 0, 0.3648, 0.5766]], "relaxed_in": "r²SCAN+rVV10", "starting_structure": "a calculated one from the Open Quantum Materials Database"}, "ground_state": {"method": "r²SCAN+rVV10", "program": "dft", "energy_above_hull_meV_per_atom": 41, "magnetic_order": "none"}, "notes_on_the_results": {"notes": ["Every transition is moved up by 0.47 eV, which makes the least direct gap 1.47 eV, as in HSE06. That is also its band gap.", "The transition across r²SCAN+rVV10's least direct gap, at the zone-boundary point k = (0, 1, 0), is forbidden or nearly so: its Kane energy 2|p|²/m is under 0.01 eV. The first transition at that point whose mean Kane energy is 1 eV or more lies 1.74 eV higher.", "Direct absorption that is under 1 per μm, but can still matter in a thick piece, begins at the least direct gap of 1.47 eV.", "Some polarisation reaches 1 per μm at 1.76 eV, and each has done so by 2.59 eV. But they don't all reach it at once until 2.83 eV. By axis, it is first reached at 1.76 eV along a, 2.25 eV along b and 2.59 eV along c.", "Up to 8 eV, the mean ε₂, smoothed, has peaks of 12 at 3.8 eV and 8.4 at 5.7 eV.", "Light of 589 nm lies above the direct gap, so the index there is the real part of a complex one, which we haven't tested and which can change fast with the wavelength. The mean index rises by 0.2972 from 656 to 486 nm, for an Abbe number of 6.6, which doesn't count, since the crystal absorbs at or near those wavelengths.", "Sunlight (AM1.5G) offers 30.2 mA/cm² above the band gap of 1.47 eV, of which a film 500 nm thick on a mirror, with no reflection at its front, absorbs 13.7. With only the radiative loss of a perfect absorber with that gap, a film's efficiency would be 14.5%.", "Spin–orbit coupling, which is left out, narrows the least direct gap by 0.09 eV, and may move the onsets by as much."]}, "run_times": {"this_property": ["HSE06 single point with band energies (12 atoms, 81 k-points, bands at 3 k-points): 67 s on 16 vCPUs (AMD EPYC).", "HSE06 single point (12 atoms, 81 k-points): 2.5 min on 16 vCPUs (AMD EPYC).", "r²SCAN+rVV10 single point with independent-particle optics, 2 runs (12 atoms, 108 k-points): 61 s (1 k-point for the optics, 39 empty bands) and 17 min (76 empty bands) on 4 vCPUs (AMD EPYC).", "Together these used 2.1 vCPU-hours."]}}